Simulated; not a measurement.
{"formula": "YVS3", "space_group": "Pnma", "property": "lattice thermal conductivity", "of": {"temperature_K": 600}, "method": {"name": "the phonons' Boltzmann equation with three-phonon, four-phonon and isotope scattering but none by spins, and wave-like tunnelling between branches, on forces from r²SCAN", "program": "The DFT code, phono3py 4.13 and FourPhonon 1.3, with our own scripts for the force constants", "known_error": "In our test of r²SCAN near 300 K on 7 crystals with such strongly damped phonons, it was typically a factor of 1.4 from the measured value, and mostly too low. None of those was a metal or a magnet, or held hydrogen."}, "notes": ["The crystal is taken as perfectly ordered, and any mixing of its elements on one kind of site, as in a solid solution, would usually lower the conductivity, and greatly if their masses differ widely.", "The conductivity is a mean over directions, for the perfect lattice as it is at 0 K, whether or not that survives to this temperature.", "The force constants were fitted to the forces in 70 randomly displaced supercells, without the long-range forces of Born charges, for which the crystal's gap in r²SCAN is too narrow.", "The forces are those of the ferromagnetic state that was calculated, at 0 K. Heat that the spins carry is left out, and so is their scattering of phonons. That scattering would lower the lattice's part, above all where the spins are disordered. In our test at 300 K, MnF₂, MnO and MnTe, and NiO and Fe₂O₃ with a U, came out at 0.7 to 1.4 times their measured conductivities, but Cr₂O₃ at 3.4 times.", "The strongest bonds set the cubic forces' share, which says little of a loosely held atom.", "The carriers' medians are weighted by the heat that each mode carries, and that of the free path needn't be the product of the other two. These medians follow whichever modes still carry the heat, so more scattering can raise them.", "Branches are counted from the lowest at each wavevector.", "The phonons' mesh has 315 wavevectors, and a listed mode's share of the heat is that of all its equivalent wavevectors together. The modes nearest Γ also stand for the longer waves that the mesh misses, so their shares, and those of the lowest frequencies, depend on the mesh. The four-phonon rates are sampled at random, so the lifetime and share of a mode that is scattered mostly that way can be far off.", "Tunnelling between branches is in the conductivity, and is left out of the shares of the heat and of the medians.", "An element's sites are numbered in the order in which the structure lists them.", "The heat capacity and the diffusivity too are the vibrations' alone.", "Wavevectors q are in the reciprocal axes of the conventional cell.", "The remaining notes are on the crystal's structure and ground state.", "r²SCAN can choose the wrong magnetic order, or give one to a crystal that really has none."], "caution": "Some of these results are doubtful; see the notes after them.", "structure": {"cell": {"a": 6.804, "b": 9.085, "c": 6.239}, "sites": [["Y", "4c", 0.1023, 0.25, 0.4586], ["V", "4a", 0, 0, 0], ["S", "4c", 0.4697, 0.25, 0.6301], ["S", "8d", 0.1868, 0.56, 0.6747]], "relaxed_in": "r²SCAN", "starting_structure": "a calculated one from the Alexandria database"}, "values": {"conductivity_W_per_m_K": 1.5, "conductivity_by_axis_W_per_m_K": {"a": 1.8, "b": 1.5, "c": 1.4}, "isotopically_pure_conductivity_W_per_m_K": 1.5, "conductivity_in_100_nm_grains_W_per_m_K": 1.3, "conductivity_by_axis_within_one_100_nm_grain_W_per_m_K": {"a": 1.5, "b": 1.3, "c": 1.1}, "frequency_below_which_heat_is_carried_in_100_nm_grains_cm-1": {"50%": 68, "90%": 204}, "percent_of_heat_by_the_lowest_three_branches_in_100_nm_grains": 48, "lattice_thermal_diffusivity_mm2_per_s": 0.73, "isochoric_heat_capacity_MJ_per_m3_K": 2.1, "heat_carriers": {"median_free_path_nm": 8.8, "median_speed_km_per_s": 2.7, "median_lifetime_ps": 3.3, "percent_of_heat_capacity_that_carries_half_the_heat": 0.69}, "frequency_below_which_heat_is_carried_cm-1": {"50%": 55, "90%": 187}, "percent_of_heat_by_frequency_cm-1": {"0 to 50": 41, "50 to 75": 20, "75 to 100": 8, "100 to 125": 5, "125 to 150": 8, "150 to 175": 6, "175 to 200": 4, "200 to 225": 2, "225 to 250": 2, "over 250": 5}, "percent_of_heat_by_branch": {"1": 18, "2": 16, "3": 22, "4": 6, "5": 2, "6": 2, "7 to 60": 34}, "modes_that_carry_the_most_heat": [{"branch": 3, "at": "q = (0, 0, 1/9)", "equivalent_wavevectors": 2, "frequency_cm-1": 32, "speed_km_per_s": 5.3, "lifetime_ps": 26, "percent_of_heat": 6.4}, {"branch": 3, "at": "q = (1/7, 0, 0)", "equivalent_wavevectors": 2, "frequency_cm-1": 46, "speed_km_per_s": 6.4, "lifetime_ps": 9.2, "percent_of_heat": 4.3}, {"branch": 1, "at": "q = (1/7, 0, 1/9)", "equivalent_wavevectors": 4, "frequency_cm-1": 27, "speed_km_per_s": 2.9, "lifetime_ps": 20, "percent_of_heat": 2.9}, {"branch": 3, "at": "q = (0, 1/5, 0)", "equivalent_wavevectors": 2, "frequency_cm-1": 42, "speed_km_per_s": 5.3, "lifetime_ps": 8.2, "percent_of_heat": 2.7}, {"branch": 3, "at": "q = (0, 1/5, 1/9)", "equivalent_wavevectors": 4, "frequency_cm-1": 51, "speed_km_per_s": 5.0, "lifetime_ps": 5.7, "percent_of_heat": 2.7}, {"branch": 3, "at": "q = (1/7, 0, 1/9)", "equivalent_wavevectors": 4, "frequency_cm-1": 54, "speed_km_per_s": 5.6, "lifetime_ps": 4.6, "percent_of_heat": 2.6}, {"branch": 4, "at": "q = (1/7, 1/5, 0)", "equivalent_wavevectors": 4, "frequency_cm-1": 64, "speed_km_per_s": 5.5, "lifetime_ps": 3.8, "percent_of_heat": 2.2}, {"branch": 2, "at": "q = (1/7, 0, 0)", "equivalent_wavevectors": 2, "frequency_cm-1": 28, "speed_km_per_s": 3.9, "lifetime_ps": 12, "percent_of_heat": 2.1}], "heat_capacity_weighted_anharmonic_linewidth_percent_of_frequency": 4.0, "cubic_forces_at_classical_thermal_displacements_percent_of_harmonic": 24, "four_phonon_percent_of_heat_carrying_phonons_scattering": 18, "tunnelling_percent_of_conductivity": 23}, "ground_state": {"method": "r²SCAN", "program": "dft", "energy_above_hull_meV_per_atom": 31, "magnetic_order": "ferromagnetic"}, "notes_on_the_results": {"notes": ["The conductivity would be 18% higher without four-phonon scattering, and unchanged in the relaxation-time approximation.", "Our own correction for the longest sound waves, which phono3py's mesh samples poorly, gives 12% of the conductivity.", "The grains' walls are taken to scatter every phonon. The conductivity in grains includes 0.36 W/(m K) of tunnelling, which was calculated again with the walls' scattering added to the modes' widths. The values by axis within one grain include tunnelling.", "Tunnelling isn't calculated again for the mean values without four-phonon scattering and with one isotope of each element, but is held at 0.36 W/(m K).", "By the fitted force constants, the lowest optical mode at Γ is 51 cm⁻¹, with 48% of its kinetic energy on Y, 37% on S (35% on S2) and 15% on V; and the lowest mode of the waves that double the cell, at q = (0, 1/2, 0), is 46 cm⁻¹, moving the atoms mostly along c, with 44% of its kinetic energy on Y, 36% on S (26% on S2 and 10% on S1) and 19% on V. A mode can be low because its atoms are heavy, so these shares needn't show which atom is held most loosely.", "At 600 K its phonons are strongly damped. Heat then also shifts their frequencies, which is left out, and can change the value by a third or more.", "A separate calculation of its harmonic spectrum, by frozen waves, found no imaginary mode at its own wavevectors.", "The remaining notes are on the crystal's structure and ground state.", "Calculated moments can open a gap as narrow as this crystal's in one that is really a metal, as r²SCAN's do in TaSe₂, though a real gap may also be wider."]}, "run_times": {"this_property": ["Drawing of randomly displaced supercells: 2 s on 4 vCPUs (AMD EPYC).", "r²SCAN single point, 74 runs (spin-polarised): from 1.8 min (60 atoms, 18 k-points) to 18 min (100 atoms, 40 k-points) on 16 vCPUs, summing to 7.6 h.", "phono3py and FourPhonon, phonon Boltzmann transport with three-phonon scattering and randomly sampled four-phonon processes, after a fit of force constants to given forces (20 atoms, 315 three-phonon q-points): 4.7 min on 16 vCPUs (AMD EPYC).", "Together these used 123 vCPU-hours."]}}